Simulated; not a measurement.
{"formula": "ZnGa2Se4", "space_group": "P-42m", "property": "point defect", "of": {"defect": "Li on Zn's site"}, "method": {"name": "DD-RSH-CAM supercell at one k-point, with the atoms held where r²SCAN left them after a search in PBEsol, and corrected for its size", "program": "VASP 6.6.1, with our DFT code for the band gap and the permittivities, and pydefect 0.10.1 for the correction", "known_error": "Four deep acceptors' levels were 0.4 to 1.2 eV deeper than measured."}, "notes": ["Charges from +1 to −1 were calculated, in a supercell of 56 atoms whose images lie 11.3 Å apart. There, at one mean-value k-point, away from Γ, VASP relaxed eight defect structures with PBEsol, and then, with r²SCAN, the best at each charge that the defect held. A relaxation stops, often at its first step in the second functional, once it is predicted to gain under 4 meV more in the first or 8 meV in the second, and that gain is counted. One that runs out of steps may have up to 50 meV left. The size correction (after Kumagai and Oba) uses a static permittivity of 9.9 to 10.2 by axis.", "Only the nearest neighbours are listed, so longer bonds may be left out.", "The remaining notes are on the crystal's structure and ground state.", "The gap in r²SCAN is typically 20 to 30% too narrow, by our tests."], "caution": "The crystal's structure or ground state is in some doubt; see the notes after the results.", "structure": {"cell": {"a": 5.463, "c": 5.635}, "sites": [["Zn", "1a", 0, 0, 0], ["Ga", "2f", 0.5, 0, 0.5], ["Se", "4n", 0.2659, 0.2659, 0.2394]], "relaxed_in": "r²SCAN", "starting_structure": "a calculated one from the Alexandria database"}, "values": {"host_band_gap_eV": 2.6, "stable_charges": [0, -1], "further_charges_may_be_stable": true, "transition_levels": [{"charges": "0/-1", "above_valence_band_eV": 0.63, "below_conduction_band_eV": 1.97}]}, "ground_state": {"method": "r²SCAN", "program": "our DFT code", "energy_above_hull_meV_per_atom": 9, "magnetic_order": "none"}, "notes_on_the_results": {"notes": ["VASP then ran DD-RSH-CAM on two of the defect's structures and on the perfect cell, with the atoms held. Those are the states that were stable in r²SCAN or might become so, and the hybrid hasn't tested any other charge. The valence-band top is the perfect cell's highest level, moved by r²SCAN's step from its k-point to the true top, and the gap of 2.6 eV is DD-RSH-CAM's by our DFT code. DD-RSH-CAM's share of exact exchange falls from 100% at short range to 15% at long range, which is the inverse of the crystal's electronic permittivity, and is half way between at 0.4 Å.", "As the Fermi level rises through the gap, the defect's charge goes from 0 to −1. (0/−1) lies 0.63 eV above the valence-band top and 1.97 eV below the conduction-band bottom. No positive state was found to be stable in the gap (but no starting structure put a second hole into the first one's distortion).", "Counting from the valence-band top, the study from r²SCAN's energies, in HSE06's gap of 2.2 eV, has (0/−1) at 0.61 eV. That puts (0/−1) 1.56 eV below HSE06's conduction-band bottom. That study's energy at a charge of 0 isn't plain r²SCAN's, whose self-interaction tends to spread a carrier. The trapped hole's energy is taken from its orbital, as calculated in the same structure without that carrier.", "At a charge of −1, it has 4 Se at 2.50 Å, where Zn had 4 Se at 2.46 Å. At a charge of 0, with one unpaired electron and 79% of the atoms' spin on two Se, it has 4 Se at 2.41 to 2.57 Å, where Zn had 4 Se at 2.46 Å, and lies 0.3 Å off the site.", "With self-interaction taken out, the study in r²SCAN traps a hole 0.61 eV from the valence-band top, at a charge of 0. Methods can differ by half an eV or more on such a carrier, even on one structure.", "The remaining notes are on the crystal's structure and ground state.", "The crystal lies 9 meV per atom above another structure of this formula, one from the Materials Project in space group I-4."]}, "run_times": {"this_property": ["Our DFT code, r²SCAN DFPT permittivity and Born charges with their ground state (7 atoms, 5×5×5 k-mesh, further k-points of its own for the field's response): 19 s on 16 vCPUs (AMD EPYC).", "Our DFT code, RPA@r²SCAN dielectric matrix at one q-point with its ground state (7 atoms, 2 k-points, 702 empty bands, 150 eV screening cutoff): 9 s on 16 vCPUs (Intel Xeon).", "Our DFT code, DD-RSH-CAM single point (7 atoms, 54 k-points): 13 s on 16 vCPUs (AMD EPYC).", "Our DFT code, DD-RSH-CAM's screened stand-in single point with band energies, 2 runs (7 atoms, 54 k-points, bands at 1 k-point): 44 to 45 s each on 16 vCPUs (Intel Xeon).", "Our DFT code, r²SCAN single point (7 atoms, 54 k-points): 7 s on 4 vCPUs (Intel Xeon).", "Our DFT code, HSE06 single point with band energies, 2 runs (7 atoms, 54 k-points, bands at 1 k-point): 20 to 42 s each on 16 vCPUs.", "Our DFT code, r²SCAN single point with band energies (7 atoms, 108 k-points, bands at 4 k-points): 8 s on 4 vCPUs (Intel Xeon).", "Our DFT code, r²SCAN DFPT Γ-point phonons, permittivity and Born charges with their ground state (7 atoms, 5×5×5 k-mesh, further k-points of its own for the field's response): 29 s on 16 vCPUs (AMD EPYC).", "pydefect, finite-size charge corrections, 14 runs: 2 to 3 s each on 4 vCPUs, summing to 29 s.", "Its runs, timed or not, include those on the perfect crystal, and the semilocal search for the defect's structures."]}}